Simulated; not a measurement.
{"formula": "Ti5Nb2Rh", "space_group": "Fmm2", "property": "optical response and colour of a metal", "method": {"name": "r²SCAN", "program": "dft", "known_error": "In our tests on 21 metals, its reflectance near 633 nm missed the measured one by 4 percentage points in the median, but by 19 to 28 in copper, TiN and AuAl₂, and in an earlier test by 38 in VN."}, "notes": ["The spectrum is that of independent particles, without local fields or spin–orbit coupling. The free electrons' damping isn't calculated, but taken as 0.1 eV. The transitions between bands are smeared by 0.1 eV, and their lifetimes, which would smooth peaks and dips, are left out.", "A reflectance is a flat surface's at normal incidence, and the colour is that of its mirror reflection in daylight. They and ε are means over polarisations. The film is free-standing and has that mean ε, and the sunlight is AM1.5G. The sphere is far smaller than the wavelength, and a value for a range is a mean over photon energy. The dip is the lowest clear local minimum from 390 to 750 nm, and its place is only rough.", "The lowest plasmon is taken as the first energy at which ε₁ rises through zero with an ε₂ under 2, or under 5 if that zero is sharp. The strongest peak of energy loss can lie far higher. Over 8 eV ε₁ often grazes zero, so the plasmon can be many eV wide, and another zero could have counted. Its energy hasn't been tested against measurement."], "structure": {"cell": {"a": 6.454, "b": 8.97, "c": 9.135}, "sites": [["Ti", "4a", 0, 0, 0], ["Ti", "8b", 0.25, 0.25, 0.0282], ["Ti", "8d", 0.2415, 0, 0.2694], ["Nb", "8c", 0, 0.238, 0.7837], ["Rh", "4a", 0, 0, 0.5238]], "relaxed_in": "r²SCAN", "starting_structure": "a calculated one from the Alexandria database"}, "values": {"unscreened_plasma_energy_of_free_electrons_eV": 4.5, "least_unscreened_plasma_energy_over_polarisations_eV": 4.23, "polarisation_of_plasmon_and_onset": "none, as they are those of the mean ε", "lowest_plasmon_eV": 10.08, "interband_onset_eV": null, "reflectance_percent": {"450 nm": 54, "550 nm": 61, "633 nm": 58, "650 nm": 58}, "permittivity_at_633_nm": {"ε1": -1.6, "ε2": 25}, "dip_in_reflectance": {"wavelength_nm": 400, "reflectance_percent": 51}, "interband_ε2": {"0.5 eV": 97, "0.75 eV": 75, "1 eV": 47, "1.25 eV": 40, "1.5 eV": 29, "2 eV": 25, "3 eV": 17, "5 eV": 8.9}, "plasmonic_quality_−ε1/ε2_at_633_nm": 0.06, "colour_CIELAB": {"L*": 82, "a*": -3, "b*": 4, "C*": 5}, "sunlight_absorbed_by_an_opaque_piece_percent": 35, "daylight_through_a_10_nm_film_percent": 18, "width_of_hyperbolic_range_eV": 0.0, "absorption_of_a_small_sphere_in_water_um2_per_um3": {"400 to 700 nm": 13, "700 to 1350 nm": 4.2}, "mean_interband_ε2_from_800_to_2500_nm": 55}, "ground_state": {"method": "r²SCAN", "program": "dft", "energy_above_hull_meV_per_atom": 92, "magnetic_order": "none"}, "notes_on_the_results": {"notes": ["The free electrons' plasma energy is 4.50 eV (4.6 along a, 4.2 along b and 4.6 along c). The mean ε₁ first rises through zero at 3.20 eV, but with an ε₂ of 17 that is too damped to count as a plasmon. The lowest zero that is sharp, or has little loss, is the plasmon at 10.08 eV.", "The mean ε₂ of the transitions between bands is already over 1 at 0.3 eV, the lowest energy that is looked at, so no onset is given. A clear window, in which it stays under 1 just above the plasmon, is looked for only where the plasmon lies under 5 eV.", "At 633 nm, depending on the polarisation, it reflects 61% along a, 57% along b and 57% along c, a contrast of 4 points.", "The absorption of a small sphere of it in water has no strong, clear peak between 0.5 and 5 eV, but rises to 54 μm² per μm³ by 5 eV. The sphere's plasmon needs ε₁ near −3.5 and a small ε₂.", "From 3.01 eV to 3.51 eV, ε₁ is negative for one polarisation and positive for another. But to count as hyperbolic it has to be larger in size than ε₂ in both, and no such range is 0.05 eV wide. Within that stretch it comes nearest at 3.28 eV, where ε is −2.6 + 17i along a, 2.4 + 18i along b and 0.47 + 18i along c."]}, "run_times": {"this_property": ["r²SCAN single point with independent-particle optics (8 atoms, 8×8×8 k-mesh, 135 bands, k·p interpolation between the k-points): 2.4 min on 4 vCPUs (AMD EPYC)."]}}